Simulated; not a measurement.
{"formula": "PdAg2Au2", "space_group": "P-1", "property": "plasma frequency and Fermi velocity", "method": {"name": "r²SCAN", "program": "The DFT code and BoltzTraP2 26.3.1", "known_error": "In our tests on 28 metals, its plasma frequencies missed the measured ones by 13% in the median and were mostly too high, most of all in the magnets Fe and FeSn, at 1.7 and 2.6 times the measured."}, "notes": ["BoltzTraP2 interpolated the bands from 5084 irreducible k-points. The sums over the Fermi surface are at 300 K, without spin–orbit coupling. The plasma frequency is Drude's, unscreened. All electrons are taken to have one mean free path λ, which isn't calculated. Correlations that make electrons heavier are left out."], "structure": {"cell": {"a": 4.974, "b": 5.535, "c": 6.874, "alpha": 105.91, "beta": 111.17, "gamma": 89.72}, "sites": [["Pd", "2i", 0.1826, 0.4452, 0.1962], ["Ag", "2i", 0.2153, 0.3492, 0.6], ["Ag", "2i", 0.4132, 0.7476, 0.9994], ["Au", "2i", 0.0161, 0.9439, 0.1979], ["Au", "2i", 0.3851, 0.8393, 0.5962]], "relaxed_in": "r²SCAN", "starting_structure": "a calculated one from the Alexandria database"}, "values": {"plasma_frequency_eV": 6.16, "rms_fermi_velocity_1e5_m_per_s": 9.54, "resistivity_times_mean_free_path_1e-16_ohm_m2": 12.9, "lowest_plasma_frequency_eV": 5.65, "highest_plasma_frequency_eV": 6.41, "resistivity_times_mean_free_path_along_best_axis_1e-16_ohm_m2": 12.1, "resistivity_times_mean_free_path_along_worst_axis_1e-16_ohm_m2": 14.4}, "ground_state": {"method": "r²SCAN", "program": "dft", "energy_above_hull_meV_per_atom": 17, "magnetic_order": "none"}, "notes_on_the_results": {"notes": ["The plasma frequency is 6.41 eV at 5° from a, 6.38 at 20° from the normal to the ac plane and 5.65 at 16° from [1−11], with a root mean square of 6.16. On their own k-mesh, these sums have 0.27 states per eV and atom at the Fermi level.", "The resistivity times λ is 12.1 × 10⁻¹⁶ Ω m² at 17° from [1−1−1], 12.3 at 24° from [111] and 14.4 at 19° from [01−1], with a harmonic mean of 12.9."]}, "run_times": {"this_property": ["r²SCAN single point with band energies, 13 runs (10 atoms, 288 k-points): from 22 s (bands at 848 k-points) to 36 s (bands at 320 k-points) on 16 vCPUs (AMD EPYC), summing to 6.5 min.", "BoltzTraP2, band interpolation and Boltzmann transport, 3 runs (10 atoms, 5 bands): from 9 s (246 irreducible k-points) to 24 s (1,850 irreducible k-points) on 4 vCPUs (AMD EPYC), summing to 47 s.", "BoltzTraP2, band interpolation and Boltzmann transport (10 atoms, 5 bands, 5,084 irreducible k-points): 57 s on 32 vCPUs (Intel Xeon).", "Together these used 2.3 vCPU-hours."]}}